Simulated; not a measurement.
{"step": "CH3OH* → CH3* + OH*", "covered_by": "O*, 9 in the cell, or 8.0 a nm²", "face": "Mo(110)", "about": "Part of a network of reactions for the thermal atomic layer deposition of Mo on itself. The slab was cut from the crystal at rev-vdW-DF2's lattice (a = 3.149 Å), and is 6.7 Å thick, with its lowest 50% of atoms held. In rev-vdW-DF2's tests of this slab with Cl, CO and an adatom, a finer k-mesh than the energies' moved an energy of adsorption by up to 0.03 eV (1.5%), a wider cell (where the site was the same) by 0.02 eV (0.8%), and more held layers by 0.02 eV (0.9%), where the percentages are of those energies' mean size. ", "method": "Plane-wave PAW DFT in our DFT code. rev-vdW-DF2 made the structures and vibrations, from starts that learned potentials proposed, and r²SCAN+rVV10, optB88-vdW and RPBE are single points on those structures. optB88-vdW is close kin to rev-vdW-DF2, so their agreement shows little. RPBE has no dispersion, so it binds large fragments too weakly, to the slab and to each other. A star marks what is adsorbed. Energies are electronic, with no zero-point energy unless they say so. PET-MAD ran with D3 dispersion. The slab is Mo64, with its lowest 32 atoms held, in a cell of 1.12 nm² by 25 Å, with a dipole correction. Its k-mesh is 2×2 shifted for structures and 3×3 for energies, which are extrapolated from a Gaussian smearing of 0.2 eV. Each energy had a search for lower electronic states. rev-vdW-DF2's also tested for a magnet, and the other methods have spin only where it found one. In a bond or a structure the slab's atoms are marked (s) and the layer's (l), and z is from the slab's highest atom under the layer alone. Atoms count as bonded within 1.22 times the sum of their covalent radii plus 0.1 Å, and hollows of different stacking aren't told apart. Wavenumbers are with the slab held still, so by the reduced mass the stretch of a bond to one of its atoms is too low, by up to about half where that atom is much the lighter. The layer is held still too, so the stretch of a heavy atom's bond to one of its light atoms can be several times too low. The layer's copies are spectators, and whatever the equation names is added to them. Every structure has that same count, which stay whole on the slab but are arranged anew, and its energy is taken against the layer alone, as its own search arranged it, which needn't be the lowest way. What is added can squeeze the spectators into the rest of a small cell, which can cost more than on a wide face at this coverage. Only a metal atom that is added, bare or in a complex, may bond to spectators, and not if one of its ligands is their like. Any other bond to one counts as another species, and so as another step. Whether such a layer would form, or last at a process's temperature, isn't tested here. Each reactant and product is at its lowest found, in a cell of its own with the whole layer.", "the_layer_alone_in_rev-vdW-DF2": {"copies_by_their_bonds": {"O to 3 Mo": 9}}, "search": "The learned potential PET-MAD began 18 scans and 40 guesses with the bonds half made, tried tops in 112 further arrangements of the spectators, and refined the lowest. DFT tried 2 of its lowest paths, and a lower one may exist. Moves between sites, of the spectators too, are taken to be faster than the step.", "known_errors": ["Against 15 barriers of small molecules on Ru, Rh, Ir and NiAl, derived from measurements (three are those of functionals that match molecular beams, one of them RPBE), the mean absolute error was 0.41 eV (46% of the mean size) in rev-vdW-DF2, 0.50 (55%) in r²SCAN+rVV10, 0.35 (39%) in optB88-vdW and 0.16 (18%) in RPBE. On average rev-vdW-DF2 put the 7 from the gas 0.56 eV (77%) too low, the 5 splittings on the surface 0.29 eV (31%) too low and the 3 recombinations 0.28 eV (22%) too high. In rev-vdW-DF2, 29 differences between them of over 0.2 eV (0.87 on average) were 58% off, and 86% had the right sign. So rev-vdW-DF2 missed our pass mark (0.2 eV and 25%, with differences under 50% off and 85% right in sign). RPBE met it. Trends between faces are barely tested. No measured case had a halogen, a precursor or a large ligand, or was on Mo or a silicide.", "That check is of clean faces. Among spectators only two values were checked, water's binding among O on Ru and CO's barrier to burning among O on Rh (with 0.44 of a layer, against the measured 0.5), and the mean absolute error was 0.18 eV (20% of the mean size) in rev-vdW-DF2, 0.33 (37%) in r²SCAN+rVV10, 0.18 (21%) in optB88-vdW and 0.27 (30%) in RPBE. These are too few for a pass.", "A lower arrangement may exist. A fragment that is no step's reactant has seldom had such a start.", "Of 161 random states and tops on covered faces, a search twice as long from another seed found one lower by over 0.1 eV for 29 (18%), by 1.12 eV at most, and only a higher one for 25. It found one for 1 of the 2 that had none.", "In 14 random cases with no spin in the narrower cells, VASP's r²SCAN+rVV10 gave the saddles' heights over their two ends within 0.008 eV of this program's on average (1.0% of their mean size), and 0.04 eV at worst."], "outcome": "The top is a saddle that was converged on DFT's forces, with a negative curvature along its mode. DFT relaxations from its two sides gave the structures before and after it. Those could stop at 0.05 eV/Å, so either may be a shelf and no true minimum.", "top_above_the_reactants_eV": {"covered": {"rev-vdW-DF2": 1.17, "r²SCAN+rVV10": 1.13, "optB88-vdW": 1.14, "RPBE": 1.18, "range": "0.05 eV, 4% of their mean size (0.04 eV without RPBE)"}, "clean": {"rev-vdW-DF2": 1.03, "r²SCAN+rVV10": 1.15, "optB88-vdW": 1.02, "RPBE": 1.25}}, "top_above_the_free_molecule_eV": {"covered": {"rev-vdW-DF2": 0.26, "r²SCAN+rVV10": 0.08, "optB88-vdW": 0.16, "RPBE": 0.97, "range": "0.89 eV, 242% of their mean size (0.18 eV without RPBE)", "signs": "agree"}, "clean": {"rev-vdW-DF2": 0.19, "r²SCAN+rVV10": 0.19, "optB88-vdW": 0.15, "RPBE": 0.98}}, "top_above_the_products_eV": {"covered": {"rev-vdW-DF2": 2.44, "r²SCAN+rVV10": 2.6, "optB88-vdW": 2.32, "RPBE": 2.05, "range": "0.55 eV, 23% of their mean size (0.28 eV without RPBE)"}, "clean": {"rev-vdW-DF2": 2.99, "r²SCAN+rVV10": 3.33, "optB88-vdW": 2.93, "RPBE": 2.82}}, "reaction_energy_eV": {"covered": {"rev-vdW-DF2": -1.27, "r²SCAN+rVV10": -1.47, "optB88-vdW": -1.18, "RPBE": -0.88, "range": "0.59 eV, 49% of their mean size (0.29 eV without RPBE)", "signs": "agree"}, "clean": {"rev-vdW-DF2": -1.97, "r²SCAN+rVV10": -2.18, "optB88-vdW": -1.91, "RPBE": -1.57}}, "rise_of_the_top_from_the_clean_face_eV": {"rev-vdW-DF2": 0.07, "r²SCAN+rVV10": -0.11, "optB88-vdW": 0.02, "RPBE": -0.01, "range": "0.18 eV, of values near zero (0.18 eV without RPBE)", "signs": "differ"}, "rates": {"about": "By transition-state theory, at kT/h over the highest in free energy of the top and the two sides, with no tunnelling, diffusion or count of equivalent paths. Where two fragments meet, a constant is per site, and is to be multiplied by both coverages. The adsorbate's atoms vibrate harmonically on a rigid slab, with imaginary modes and those under 50 cm⁻¹ raised to that, which understates the entropy of what is loosely bound. They leave out the layer's own vibrations and the entropy of its arrangements.", "°C": [200, 300, 400], "forward": {"rev-vdW-DF2_zero_point_change_to_the_top_eV": -0.18, "rev-vdW-DF2_prefactor_over_the_top_at_300_°C_per_s": "2.5e+13", "log10_rate_constant_per_s": {"rev-vdW-DF2": [2.7, 4.7, 6.1], "r²SCAN+rVV10": [3.1, 5.0, 6.4], "optB88-vdW": [3.0, 4.9, 6.3], "RPBE": [2.6, 4.6, 6.1], "range": [0.5, 0.4, 0.3], "range_without_RPBE": [0.4, 0.3, 0.3]}}, "backward": {"rev-vdW-DF2_zero_point_change_to_the_top_eV": -0.05, "rev-vdW-DF2_prefactor_over_the_top_at_300_°C_per_s": "2.0e+14", "log10_rate_constant_per_s": {"rev-vdW-DF2": [-11.3, -6.8, -3.5], "r²SCAN+rVV10": [-13.0, -8.2, -4.7], "optB88-vdW": [-10.0, -5.7, -2.7], "RPBE": [-7.2, -3.4, -0.7], "range": [5.8, 4.8, 4.0], "range_without_RPBE": [3.0, 2.5, 2.0]}}, "from_the_gas": {"about": "Of an ideal gas that is trapped at every collision, and then either leaves or takes this step, on 15 sites a nm². It assumes a free way to where the path begins, which may be a ready hole in the layer, so the real chance may be orders of magnitude lower.", "collisions_per_site_and_s_at_10_Pa": [14000.0, 13000.0, 12000.0], "log10_chance_per_collision_if_the_way_in_is_free": {"rev-vdW-DF2": [-5.0, -4.5, -4.1], "r²SCAN+rVV10": [-3.0, -2.9, -2.7], "optB88-vdW": [-3.9, -3.6, -3.3], "RPBE": [-12.5, -10.7, -9.4], "range": [9.5, 7.8, 6.7], "range_without_RPBE": [2.0, 1.6, 1.4]}}}, "in_rev-vdW-DF2": {"apart": {"CH3OH*": "O to 1 Mo", "CH3*": "C to 3 Mo", "OH*": "O to 3 Mo"}, "along_the_path": {"before": {"eV_against_the_top_on_the_structures_mesh": -1.03, "parting_C1–O5_Å": 1.47, "bonded": "O to 2 Mo"}, "top": {"eV_against_the_top_on_the_structures_mesh": 0.0, "parting_C1–O5_Å": 2.25, "bonded": "O to 2 Mo"}, "after": {"eV_against_the_top_on_the_structures_mesh": -1.86, "parting_C1–O5_Å": 2.97, "bonded": "C to 2 Mo; O to 2 Mo"}}, "at_the_top": {"bonds_to_the_slab_Å": {"O5–Mo(s)": [2.15, 2.2]}, "own_bonds_Å": {"C1–H2": 1.09, "C1–H3": 1.09, "C1–H4": 1.09, "O5–H6": 0.98}, "bader_charge_e": -0.34, "bader_charges_e": {"C1": -0.02, "H2": 0.08, "H3": 0.06, "H4": 0.06, "O5": -1.08, "H6": 0.56}, "work_function_eV": {"the_layer_alone": 5.43, "with_it": 4.85}, "moment_of_the_cell_μB": 0.59, "wavenumbers_cm-1": "258i 69 81 87 163 296 349 485 522 628 695 833 1362 1365 3016 3182 3206 3569", "to_the_nearest_spectators_Å": ["H4–O(l) 2.52", "O5–O(l) 2.88", "O5–O(l) 2.94"], "structure_Å": "C1 0.00 0.00 3.18; H2 0.29 -1.05 3.26; H3 -0.77 0.40 3.83; H4 0.68 0.70 2.70; O5 -1.50 -0.41 1.55; H6 -2.27 -0.63 2.12; Mo(s) -1.96 0.86 -0.12; Mo(s) -1.04 -1.66 -0.20; O(l) 2.22 1.80 1.03; O(l) 0.27 -2.62 1.01; O(l) -1.31 2.47 1.01"}}, "doubts": ["The barrier to getting through the layer from the gas has no estimate here, and may be what limits this step."], "run_times": ["a search for a fragment's layers with the learned potential PET-MAD (89 atoms): 1,288 s on 16 vCPUs (AMD EPYC).", "anneals by molecular dynamics, and relaxations with a learned potential, and not DFT (73 atoms): 126 s on one shared H100.", "relaxations with a learned potential, and not DFT (73 atoms): 1 s on one shared H100.", "rev-vdW-DF2 relaxation of a slab in our DFT code, 4 runs (73 atoms): 36 to 61 s each on 16 vCPUs (AMD EPYC).", "rev-vdW-DF2 single point on a slab in our DFT code, with a search for lower electronic states, 5 runs (73 to 79 atoms): 22 to 641 s each on 16 vCPUs (AMD EPYC).", "a search for a fragment's poses with the learned potential PET-MAD (70 atoms): 112 s on 16 vCPUs (AMD EPYC).", "a search for a step's saddles with the learned potential PET-MAD, 2 runs (70 to 79 atoms): 973 to 1,131 s each on 16 vCPUs (AMD EPYC, Intel Xeon).", "a search for a fragment's poses among spectators with the learned potential PET-MAD (79 atoms): 242 s on 16 vCPUs (Intel Xeon).", "rev-vdW-DF2 search for a saddle and its ends in our DFT code, with the learned potential PET-MAD choosing the steps, 2 runs (79 atoms): 873 to 874 s each on 16 vCPUs (AMD EPYC).", "r²SCAN+rVV10 single point on a slab in our DFT code, with a search for lower electronic states, 3 runs (73 to 79 atoms): 98 to 515 s each on 16 vCPUs (AMD EPYC, Intel Xeon).", "optB88-vdW single point on a slab in our DFT code, with a search for lower electronic states, 3 runs (73 to 79 atoms): 59 to 666 s each on 16 vCPUs (AMD EPYC, Intel Xeon).", "RPBE single point on a slab in our DFT code, with a search for lower electronic states, 3 runs (73 to 79 atoms): 39 to 313 s each on 16 vCPUs (AMD EPYC, Intel Xeon).", "rev-vdW-DF2 force constants of an adsorbate by finite differences in our DFT code, 2 runs (79 atoms): 590 to 2,340 s each on 16 vCPUs (AMD EPYC, Intel Xeon)."]}